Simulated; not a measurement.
{"material": "amorphous Sn₅₆Ga₂₄Zn₂₀ oxide", "family": "amorphous oxide semiconductors", "design": {"base": "Sn", "second": "Ga", "second_percent": 24, "third": "Zn", "third_percent": 20, "fourth": null, "fourth_percent": 0}, "nominal_atomic_percent": {"Ga": 8.96, "O": 62.69, "Sn": 20.9, "Zn": 7.46}, "method": "One cell of this glass, which learned potentials quenched from the melt and DFT then relaxed. One cell's values scatter about the glass's. Springs kept the hot anions from pairing. So fast a quench leaves more disorder than a real glass has, and the composition may really crystallise or unmix. VASP then calculated the cells in r²SCAN+rVV10 at one k-point, without spin. A cell counts as relaxed if no force is over 0.15 eV/Å. A learned potential proposes how the ions follow a strain or a field, and directions in which it slides are pinned. That can leave one cell's modulus a fifth too high. The moduli are Voigt's averages, an upper bound. Neighbours are counted within 1.32 times the cation's usual distance to its three nearest anions, and their means are over the cations. The mean bond length averages each kind of bond's median. The formation energy is from the elements' crystals and molecules, whose runs had their own cutoff and k-meshes, with no correction. The electrons' responses are plain r²SCAN's. The spectrum is of independent electrons on a finer mesh, with the empty bands raised by HSE06's shift. Tauc's line is fitted where α is 30,000 to 200,000 per cm, and no gap is given where it ends well below the cells' lowest transitions. The index is at 633 nm, from ε∞ in a finite field, with that spectrum's dispersion.", "check_against_measurements": {"summary": "Against measurements on dense films and bulk glasses of oxides and oxynitrides, this method's mean error, and its root-mean-square error in a change, were: density 1% low and 5% (45 cases); Young's modulus 18% low and 21% (29 cases); index 1% high and 3% (34 cases); dielectric constant κ 3% low and 37% (76 cases); Tauc gap 13% low and 23% (31 cases, and 1 with no value). Over amorphous materials of all sorts, they were 1% high and 2% for 50 bond lengths, and 1% high and 13% for 53 coordination numbers. No formation energy or thermal conductivity was compared.", "properties": {"density": {"bar": "met", "least_change_taken_as_resolved": "12%"}, "Young's modulus": {"bar": "missed, with an error in a change of 21% (23% among films), against a bar of 11% and 64% for predicting no change", "least_change_taken_as_resolved": "26%"}, "refractive index": {"bar": "missed, with an error in a change of 4.1% among films, against a bar of 3.5% and 19% for predicting no change", "least_change_taken_as_resolved": "7%"}, "dielectric constant κ": {"bar": "missed, with an error in a change of 37% (45% among films), against a bar of 15% and 90% for predicting no change", "least_change_taken_as_resolved": "57%"}, "mean bond length": {"bar": "missed, with an error in a change of 2.7% among films, against a bar of 2% and 22% for predicting no change", "least_change_taken_as_resolved": "4%"}, "mean coordination number": {"bar": "missed, with an error in a change of 13% (15% among films), against a bar of 10% and 69% for predicting no change", "least_change_taken_as_resolved": "17%"}}}, "atoms_in_the_cell": {"Ga": 10, "O": 64, "Sn": 21, "Zn": 7}, "density_g_per_cm3": 6.157, "youngs_modulus_gpa": 135.831, "mean_coordination": 5.316, "mean_bond_length_angstrom": 2.018, "formation_energy_ev_per_atom": -1.804, "bulk_modulus_gpa": 122.546, "shear_modulus_gpa": 51.636, "failures": [], "structure_from_the_learned_potential": {"cubic_cell_side_angstrom": 10.807, "positions_angstrom": {"Ga": [[9.184, 8.42, 0.256], [4.992, 3.004, 2.133], [8.184, 6.592, 8.567], [10.594, 4.677, 8.112], [10.376, 0.826, 3.449], [8.15, 3.633, 10.087], [3.863, 2.044, 7.095], [4.706, 5.376, 10.781], [8.417, 0.63, 9.404], [9.185, 10.66, 5.908]], "O": [[3.234, 2.994, 2.667], [1.577, 4.558, 7.299], [8.858, 4.851, 3.988], [5.55, 8.064, 8.52], [6.955, 10.225, 9.159], [5.185, 7.095, 0.682], [0.371, 6.917, 4.774], [7.794, 7.489, 10.159], [3.689, 9.972, 2.389], [3.157, 8.436, 4.926], [1.263, 3.824, 4.274], [1.291, 8.26, 1.421], [3.751, 5.934, 9.127], [9.109, 8.092, 2.055], [5.752, 5.614, 4.36], [7.396, 10.759, 6.167], [7.191, 2.169, 9.343], [7.953, 7.826, 4.76], [9.223, 7.734, 7.572], [1.614, 7.788, 7.279], [6.265, 10.595, 3.574], [10.346, 1.34, 5.546], [6.136, 2.642, 3.489], [10.628, 9.532, 6.343], [9.505, 0.294, 7.856], [4.443, 6.43, 6.559], [5.545, 8.993, 5.886], [6.162, 4.52, 9.793], [6.96, 9.531, 1.237], [2.854, 5.847, 1.01], [8.228, 4.149, 1.016], [8.983, 4.979, 9.055], [3.123, 5.82, 3.627], [5.475, 1.211, 6.91], [9.958, 5.151, 6.339], [4.34, 3.575, 8.069], [0.664, 9.322, 3.662], [10.667, 0.311, 1.635], [5.315, 4.769, 1.724], [9.459, 9.945, 10.076], [2.631, 8.316, 9.723], [3.782, 9.758, 7.741], [3.702, 3.675, 10.618], [2.106, 0.414, 0.377], [0.254, 5.683, 2.127], [5.45, 1.803, 0.849], [7.051, 6.074, 7.139], [9.575, 2.501, 3.436], [10.058, 2.98, 7.455], [1.141, 10.556, 8.65], [4.657, 9.963, 10.618], [7.528, 2.908, 5.645], [8.987, 10.477, 3.987], [4.19, 0.799, 4.696], [3.958, 3.224, 5.515], [10.59, 7.698, 9.979], [1.473, 0.909, 3.506], [2.158, 1.563, 6.486], [1.282, 2.456, 9.241], [0.63, 3.277, 1.389], [5.625, 8.051, 3.461], [9.479, 2.006, 10.239], [0.967, 5.267, 9.715], [3.879, 1.305, 8.955]], "Sn": [[1.974, 4.579, 2.392], [5.846, 10.097, 7.528], [2.602, 2.173, 4.478], [9.474, 3.294, 5.433], [6.227, 7.146, 5.601], [0.476, 1.662, 0.204], [1.704, 10.127, 2.106], [3.54, 7.686, 7.957], [3.014, 10.379, 9.557], [6.105, 8.606, 10.409], [2.542, 4.177, 9.029], [10.492, 9.099, 8.406], [4.745, 6.474, 2.609], [9.697, 4.152, 2.253], [6.314, 1.356, 5.03], [7.703, 9.132, 3.128], [1.518, 6.968, 10.733], [4.474, 9.674, 4.203], [0.463, 1.41, 7.569], [1.301, 8.575, 5.419], [5.248, 2.549, 9.782]], "Zn": [[1.072, 5.288, 5.571], [7.045, 4.211, 4.105], [5.491, 5.198, 7.971], [3.933, 5.069, 5.26], [9.385, 6.892, 5.684], [5.323, 10.777, 1.476], [0.04, 7.539, 2.85]]}}, "structure_relaxed_by_dft": {"cubic_cell_side_angstrom": 10.801, "positions_angstrom": {"Ga": [[9.165, 8.424, 0.273], [4.991, 3.004, 2.127], [8.177, 6.583, 8.572], [10.596, 4.672, 8.115], [10.368, 0.818, 3.455], [8.142, 3.631, 10.082], [3.854, 2.037, 7.087], [4.711, 5.379, 10.774], [8.403, 0.634, 9.394], [9.178, 10.642, 5.903]], "O": [[3.23, 2.997, 2.664], [1.595, 4.548, 7.29], [8.855, 4.86, 3.989], [5.552, 8.046, 8.512], [6.949, 10.21, 9.148], [5.171, 7.108, 0.686], [0.371, 6.918, 4.771], [7.781, 7.473, 10.167], [3.688, 9.983, 2.384], [3.153, 8.413, 4.883], [1.248, 3.821, 4.272], [1.3, 8.257, 1.438], [3.751, 5.924, 9.124], [9.103, 8.081, 2.074], [5.751, 5.622, 4.355], [7.383, 10.728, 6.161], [7.183, 2.164, 9.315], [7.943, 7.83, 4.77], [9.221, 7.73, 7.574], [1.625, 7.761, 7.267], [6.261, 10.595, 3.565], [10.341, 1.334, 5.532], [6.136, 2.634, 3.489], [10.638, 9.527, 6.354], [9.494, 0.294, 7.85], [4.44, 6.427, 6.553], [5.523, 8.981, 5.882], [6.173, 4.52, 9.791], [6.985, 9.528, 1.225], [2.846, 5.836, 1.003], [8.215, 4.154, 1.024], [8.985, 4.975, 9.06], [3.124, 5.81, 3.619], [5.478, 1.214, 6.911], [9.959, 5.148, 6.34], [4.343, 3.573, 8.062], [0.662, 9.347, 3.682], [10.649, 0.301, 1.628], [5.321, 4.776, 1.73], [9.45, 9.946, 10.075], [2.624, 8.307, 9.719], [3.776, 9.748, 7.736], [3.702, 3.667, 10.617], [2.103, 0.416, 0.378], [0.248, 5.687, 2.114], [5.471, 1.809, 0.837], [7.056, 6.06, 7.132], [9.568, 2.504, 3.428], [10.055, 2.976, 7.449], [1.142, 10.545, 8.642], [4.658, 9.96, 10.613], [7.535, 2.894, 5.644], [8.97, 10.464, 3.984], [4.184, 0.796, 4.703], [3.954, 3.224, 5.511], [10.578, 7.696, 9.986], [1.477, 0.933, 3.473], [2.145, 1.561, 6.474], [1.282, 2.454, 9.239], [0.625, 3.279, 1.379], [5.631, 8.058, 3.441], [9.467, 2.012, 10.238], [0.967, 5.268, 9.704], [3.872, 1.297, 8.948]], "Sn": [[1.966, 4.578, 2.386], [5.836, 10.092, 7.52], [2.597, 2.177, 4.472], [9.477, 3.297, 5.427], [6.224, 7.14, 5.61], [0.47, 1.658, 0.209], [1.7, 10.127, 2.108], [3.542, 7.674, 7.958], [3.009, 10.368, 9.558], [6.101, 8.603, 10.403], [2.542, 4.172, 9.027], [10.483, 9.095, 8.414], [4.743, 6.478, 2.608], [9.688, 4.156, 2.256], [6.313, 1.352, 5.031], [7.688, 9.121, 3.129], [1.51, 6.967, 10.739], [4.471, 9.672, 4.193], [0.459, 1.404, 7.568], [1.307, 8.565, 5.42], [5.245, 2.544, 9.766]], "Zn": [[1.075, 5.29, 5.57], [7.038, 4.211, 4.098], [5.492, 5.192, 7.961], [3.936, 5.068, 5.258], [9.379, 6.888, 5.681], [5.346, 10.784, 1.479], [0.038, 7.544, 2.86]]}}, "run_times": ["melt and quench on the learned potential PET-MAD-S 1.6 (with VASP's single points, to correct its pressure), 6 runs (99 to 102 atoms): 3,159 to 7,843 s each on 16 vCPUs (AMD EPYC, Intel Xeon).", "r²SCAN+rVV10 relaxation in VASP, 6 runs (99 to 102 atoms): 786 to 3,382 s each on 16 vCPUs (AMD EPYC, Intel Xeon).", "r²SCAN response to a field in VASP, 4 runs (99 to 102 atoms): 1,717 to 3,517 s each on 16 vCPUs (AMD EPYC, Intel Xeon).", "r²SCAN+rVV10 force constants in VASP, 4 runs (99 to 102 atoms): 1,674 to 2,836 s each on 16 vCPUs (AMD EPYC, Intel Xeon).", "r²SCAN+rVV10 elastic constants in VASP, 6 runs (99 to 102 atoms): 2,384 to 3,525 s each on 16 vCPUs (AMD EPYC, Intel Xeon).", "HSE06 levels in VASP, 4 runs (99 to 102 atoms): 243 to 422 s each on 16 vCPUs (AMD EPYC, Intel Xeon).", "r²SCAN optical spectrum in VASP, 4 runs (99 to 102 atoms): 2,319 to 2,444 s each on 16 vCPUs (AMD EPYC)."]}